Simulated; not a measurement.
{"formula": "Na3Ag2SbO6", "space_group": "C2/m", "property": "relaxed structure and formation energy", "method": {"name": "r²SCAN", "program": "dft", "known_error": "On oxides and halides in our tests, it missed measured formation enthalpies by 0.07 eV per atom and volumes by 1% on average. Its competing phases and elements may have used any of our builds. Put on one zero, their energies agreed within 0.13 meV per atom in nine of ten, but about one magnetic run in fifty ended in another state."}, "notes": ["A learned potential took the relaxation's first steps, and DFT finished it. No distortion of lower symmetry was looked for, except any that an order of spins or orbitals brings, so the crystal may be unstable against one.", "The values with spin–orbit coupling rest on a further run, with no atom moved and the spins started along c. All the others leave it out.", "The hull is built from a list of measured and predicted phases of these elements, in the same method. Most of those were relaxed by a learned potential and then loosely by DFT, which in a few left the potential's cell as it was.", "In our tests the cohesive energies of 22 transition metals missed by 0.4 eV per atom on average, and a compound carries its elements' errors in proportion.", "A label such as Na1 counts that element's sites, in the structure's order.", "The formation energy is relative to bcc Na, fcc Ag, rhombohedral Sb and O₂ molecules.", "Our list of phases has no other structure of this formula, so none was compared.", "Its gap is called direct or indirect in the zone of the magnetic cell, which is twice as large as the crystal's primitive cell and folds its bands.", "r²SCAN can choose the wrong magnetic order, or give one to a crystal that really has none."], "caution": "Some of these results are doubtful; see the notes after them.", "structure": {"cell": {"a": 6.009, "b": 9.433, "c": 5.876, "beta": 115.05}, "sites": [["Na", "2a", 0, 0, 0], ["Na", "4g", 0, 0.3256, 0], ["Ag", "4h", 0, 0.1691, 0.5], ["Sb", "2d", 0, 0.5, 0.5], ["O", "4i", 0.2726, 0, 0.6833], ["O", "8j", 0.2009, 0.3493, 0.7336]], "relaxed_in": "r²SCAN", "before_relaxation": {"source": "a calculated one, made by putting other elements into a structure from the Materials Project or the Crystallography Open Database and relaxing it with the learned potential PET-OMat", "space_group": "C2/m", "cell": {"a": 6.1, "b": 9.576, "c": 6.005, "beta": 115.51}, "sites": [["Na", "2a", 0, 0, 0], ["Na", "4g", 0, 0.3266, 0], ["Ag", "4h", 0, 0.1705, 0.5], ["Sb", "2d", 0, 0.5, 0.5], ["O", "4i", 0.2697, 0, 0.6775], ["O", "8j", 0.1991, 0.3497, 0.7348]]}}, "values": {"formation_energy_eV_per_atom": -1.247, "energy_above_hull_meV_per_atom": 35, "cohesive_energy_eV_per_atom": 3.63, "band_gap_eV": 0.75, "gap_is_direct": false, "least_direct_gap_eV": 0.83, "density_g_per_cm3": 5.53, "volume_Å3_per_atom": 12.57, "magnetic_order": "antiferromagnetic", "kind_of_order_is_decided_in_this_method": true, "net_moment_μB_per_formula_unit": 0.0, "formation_energy_with_spin_orbit_eV_per_atom": -1.244, "band_gap_with_spin_orbit_eV": 0.74, "dimensions_of_bonding": 3, "is_polar": false, "nearest_neighbours_Å": {"Sb–O": 1.99, "Ag–O": 2.2, "Na–O": 2.31}, "neighbours": {"Na1": "6 O (4 at 2.31 and 2 at 2.95 Å) [NaO₆ octahedron, uneven bonds, angles 76 to 104°]", "Na2": "6 O (2 at 2.36, 2 at 2.43 and 2 at 2.45 Å) [NaO₆ octahedron, angles 73 to 99°]", "Ag": "6 O (2 at 2.20, 2 at 2.21 and 2 at 2.69 Å)", "Sb": "6 O (4 at 1.99 and 2 at 2.07 Å) [SbO₆ octahedron]", "O1": "1 Sb at 2.07 Å, 2 Ag at 2.21 Å and 3 Na (2 at 2.43 and 1 at 2.95 Å)", "O2": "1 Sb at 1.99 Å, 2 Ag at 2.20 and 2.69 Å and 3 Na (1 at 2.31, 1 at 2.36 and 1 at 2.45 Å)"}, "shortest_distances_of_other_pairs_Å": {"Na–Na": 3.07, "Ag–Sb": 3.12, "Ag–Ag": 3.19, "Na–Sb": 3.19, "Na–Ag": 3.19}, "lowest_mixture_of_other_formulas": [{"formula": "Na3SbO4", "space_group": "P2/c", "share_of_atoms": 0.5, "formation_energy_eV_per_atom": -1.829, "structure_is_from": "the Materials Project"}, {"formula": "NaAg3O4", "space_group": "Pm-3n", "share_of_atoms": 0.333, "formation_energy_eV_per_atom": -0.514, "structure_is_by_analogy": true}, {"formula": "NaSbO3", "space_group": "R-3", "share_of_atoms": 0.104, "formation_energy_eV_per_atom": -1.789, "structure_is_from": "the Materials Project"}, {"formula": "Ag2O", "space_group": "Pn-3m", "share_of_atoms": 0.062, "formation_energy_eV_per_atom": -0.148, "structure_is_from": "the Materials Project"}], "energy_above_that_mixture_meV_per_atom": 35}, "notes_on_the_results": {"notes": ["Through its 6 O, each Na shares edges with 6 Na, 4 Ag and 2 Sb, and corners with 4 Ag and 2 Sb. Through its 6 O, Ag shares edges with 6 Na, 3 Ag and 3 Sb, and corners with 6 Na. Through its 6 O, Sb shares edges with 6 Na and 6 Ag, and corners with 6 Na.", "Without a U, the gap in r²SCAN of a compound with moments on an open d shell can be several times too narrow."]}, "run_times": {"relaxation_and_ground_state": ["The learned potential PET-MAD, first guess at the structure, which DFT may not use (12 atoms): 9 s on 4 vCPUs (Intel Xeon).", "r²SCAN single point, 6 runs (12 atoms): from 9 s (135 k-points, light settings) to 20 s (135 k-points, spin-polarised, light settings) on 4 vCPUs (Intel Xeon), summing to 84 s.", "r²SCAN single point, 16 runs (spin-polarised): from 6 s (12 atoms, 162 k-points, light settings) to 22 s (24 atoms, 147 k-points) on 16 vCPUs, summing to 3.2 min.", "r²SCAN relaxation, 2 runs (spin-polarised): 14 s (12 atoms, 256 k-points, 6 steps) and 28 s (24 atoms, 72 k-points, 5 steps) on 16 vCPUs (Intel Xeon).", "r²SCAN single point with band energies, 3 runs (24 atoms, spin-polarised): from 13 s (50 k-points, bands at 16 k-points) to 69 s (147 k-points, bands at 267 k-points) on 16 vCPUs (Intel Xeon), summing to 2.0 min.", "r²SCAN+SOC single point with band energies (24 atoms, 50 k-points, bands at 16 k-points): 57 s on 16 vCPUs (Intel Xeon).", "Together these used 1.9 vCPU-hours."]}}